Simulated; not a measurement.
{"formula": "Mg2Al3MoS8", "space_group": "R-3m", "property": "orbital make-up of the electronic states", "method": {"name": "r²SCAN, with Löwdin's projections of the states", "program": "our DFT code", "known_error": "In our tests on 61 crystals, our DFT code and VASP agreed within 0.05 eV on a centre and 1 point on a share nine times in ten, but another choice of orbitals often changes a share by 10 to 60% of itself, and typically moves a centre by 0.1 eV, or by 0.3 for an early metal's d and 0.7 for a metal's p."}, "notes": ["Our DFT code projects the states on free atoms' orbitals, made orthogonal by Löwdin's method, and our own script averages over energy, so counts and shares are approximate.", "A shell's centre is the mean energy of the middle 80% of its filled states, over all its element's atoms, and its marks are the means around their 10% and 90% points. Its count includes its share of the bonds, so a formally empty shell has one too.", "Energies are from the valence-band top, and states are counted down to −17 eV. A shell may have gaps between its marks, so its centre is a mean and needn't be a level. Weight in a distant band can pull a mark far out, and the centre too.", "The shares of the highest filled and the lowest empty state are means over any states that are degenerate with them. Those within 0.3 eV can differ, since a flatter band nearby can outweigh that state.", "The rest of the states lies in shells that aren't named, such as most elements' outer s, or in no orbital, as between the atoms. Most metals' empty p shells aren't projected on, so their neighbours' counts and shares take in part of that weight.", "The remaining notes are on the crystal's structure and ground state.", "r²SCAN can choose the wrong magnetic order, or give one to a crystal that really has none."], "caution": "The crystal's structure or ground state is in some doubt; see the notes after the results.", "structure": {"cell": {"a": 7.205, "c": 18.006}, "sites": [["Mg", "6c", 0, 0, 0.3735], ["Al", "9d", 0.5, 0, 0.5], ["Mo", "3a", 0, 0, 0], ["S", "6c", 0, 0, 0.2381], ["S", "18h", 0.1527, 0.8473, 0.0901]], "relaxed_in": "r²SCAN", "starting_structure": "a calculated one from the Alexandria database"}, "values": {"filled_shells": {"Al 3p": {"electrons_per_atom": 1.7, "centre_eV": null, "lower_mark_eV": null, "upper_mark_eV": -2.1}, "Mo 4d": {"electrons_per_atom": 4.8, "centre_eV": -1.93, "lower_mark_eV": -6.6, "upper_mark_eV": 0.0}, "S 3p": {"electrons_per_atom": 4.9, "centre_eV": -2.86, "lower_mark_eV": -5.3, "upper_mark_eV": -1.2}}, "shares_within_0.3_eV_of_the_valence_band_top_percent": {"Mo 4d": 66, "S 3p": 26, "Al 3p": 3, "the rest": 5}, "shares_within_0.3_eV_of_the_conduction_band_bottom_percent": {"Mo 4d": 66, "S 3p": 8, "Al 3p": 1, "the rest": 25}, "shares_of_the_highest_filled_state_percent": {"Mo 4d": 64, "S 3p": 29, "Al 3p": 3, "the rest": 5}, "shares_of_the_lowest_empty_state_percent": {"Mo 4d": 71, "S 3p": 3, "the rest": 26}}, "ground_state": {"method": "r²SCAN", "program": "our DFT code", "energy_above_hull_meV_per_atom": 61, "magnetic_order": "antiferromagnetic"}, "notes_on_the_results": {"notes": ["Part of Al 3p lies far down, among the s bands, which pull its lower mark down to −13.3 eV, and can pull its centre too, which comes out at −7.21 eV, so neither is given as a value.", "The remaining notes are on the crystal's structure and ground state.", "Without a U, the gap in r²SCAN of a compound with moments on an open d shell can be several times too narrow."]}, "run_times": {"this_property": ["Our DFT code, r²SCAN single point with density of states (28 atoms, 4×4×4 k-mesh, 9×9×9 k-mesh for the density of states, spin-polarised): 49 s on 16 vCPUs (AMD EPYC)."]}}